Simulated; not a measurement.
{"formula": "Lu2CBr2", "space_group": "P-3m1", "property": "Bader charges", "method": {"name": "r²SCAN+rVV10, with Bader's analysis of the density", "program": "our DFT code", "known_error": "In our tests on over 100 crystals, our DFT code's and VASP's mean charges of an element differed by 0.01 e in the median, and by about 0.3 e at most, in perchlorates, where our DFT code's match a calculation with all the electrons."}, "notes": ["A Bader charge is not an oxidation state: in a salt it's usually smaller, and in an alloy it also counts how the atoms share the space.", "Our own script averages the atoms' charges, and gives any maximum of the density on a bond between two like atoms of a non-metal or metalloid to those atoms."], "caution": "The crystal's structure or ground state is in some doubt; see the notes after the results.", "values": {"mean_charges_e": {"Lu": 1.85, "C": -2.29, "Br": -0.71}, "mean_basin_volumes_Å3": {"Lu": 13.5, "C": 19.1, "Br": 31.9}}, "structure": {"cell": {"a": 3.638, "c": 9.592}, "sites": [["Lu", "2d", "1/3", "2/3", 0.1331], ["C", "1a", 0, 0, 0], ["Br", "2d", "1/3", "2/3", 0.6694]], "relaxed_in": "r²SCAN+rVV10", "starting_structure": "a calculated one from the Alexandria database"}, "ground_state": {"method": "r²SCAN+rVV10", "program": "our DFT code", "energy_above_hull_meV_per_atom": 0, "magnetic_order": "none"}, "notes_on_the_results": {"notes": ["The remaining notes are on the crystal's structure and ground state.", "At its size, the gap in r²SCAN+rVV10 is typically 20 to 40% too narrow, by our tests, and can be under half the real one."]}, "run_times": {"this_property": ["Our DFT code, r²SCAN+rVV10 single point with Bader charges (5 atoms, 400 k-points): 11 s on 4 vCPUs (Intel Xeon)."]}}